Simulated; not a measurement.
{"material": "an amorphous solid of 69.4% SiO₂, 10.8% B₂O₃, 3.1% BaO, 10.4% Na₂O, 6.3% K₂O by moles", "nominal_atomic_percent": {"B": 6.78, "Ba": 0.97, "K": 3.96, "Na": 6.56, "O": 59.96, "Si": 21.78}, "how_its_cells_were_made": "The learned potential PET-MAD-S 1.6 cooled 6 melts of about 101 atoms (starting temperature 4000 to 4500 K) at 110 to 120 K/ps, with its pressure corrected to DFT's, to 45% of their starting temperature, and then to 300 K in a few ps. VASP, in r²SCAN+rVV10 without spin, then relaxed each glass's atoms and volume at 0 K. Springs kept the hot anions from pairing. So fast a quench leaves more disorder than a real glass has, and the composition may really crystallise or unmix.", "cell": "Number 6 of 6. One cell's values scatter about the glass's.", "atoms_in_the_cell": {"B": 7, "Ba": 1, "K": 4, "Na": 5, "O": 60, "Si": 22}, "structure": {"method": "A learned potential's quench, last relaxed in r²SCAN+rVV10 by our DFT code.", "cubic_cell_side_angstrom": 11.284, "positions_angstrom": {"B": [[6.01, 5.22, 4.23], [4.71, 7.81, 0.65], [0.82, 0.02, 7.94], [1.83, 6.95, 8.69], [1.5, 9.85, 2.35], [6.66, 2.7, 7.87], [7.28, 0.01, 9.79]], "Ba": [[3.08, 7.33, 3.28]], "K": [[10.86, 2.78, 7.76], [4.19, 9.1, 7.63], [2.61, 0.64, 4.95], [9.6, 0.66, 3.92]], "Na": [[9.38, 10.43, 0.77], [2.07, 8.94, 10.44], [5.58, 5.41, 7.82], [7.44, 8.58, 2.45], [1.58, 8.96, 6.01]], "O": [[4.62, 5.22, 4.33], [4.25, 3.54, 2.45], [11.08, 0.93, 0.88], [6.09, 1.69, 2.13], [6.79, 4.12, 1.62], [0.55, 4.46, 6.08], [10.81, 4.3, 3.73], [9.19, 2.65, 1.4], [2.15, 6.65, 10.06], [5.37, 10.9, 3.41], [7.03, 1.5, 5.13], [1.65, 6.8, 5.35], [1.45, 2.66, 1.97], [10.6, 6.96, 3.27], [3.44, 2.23, 9.36], [5.76, 7.22, 6.62], [3.64, 10.85, 9.8], [0.39, 2.08, 4.94], [1.26, 0.66, 9.14], [0.65, 5.33, 1.74], [8.13, 3.9, 10.76], [9.53, 8.95, 7.66], [10.68, 0.03, 7.87], [10.46, 8.78, 5.2], [1.55, 11.28, 2.54], [7.22, 1.28, 10.33], [7.41, 10.71, 1.62], [3.82, 9.27, 4.84], [9.22, 5.22, 1.74], [6.54, 8.84, 4.57], [1.81, 8.2, 8.3], [2.34, 1.06, 0.17], [5.67, 10.71, 6.03], [4.97, 2.95, 0.07], [8.32, 7.41, 5.9], [1.99, 9.22, 1.32], [8.09, 2.81, 8.28], [5.29, 8.13, 1.77], [6.67, 4.01, 4.21], [6.7, 6.36, 4.22], [4.11, 4.85, 9.66], [4.55, 2.66, 4.93], [8.46, 10.81, 9.24], [8.32, 11.07, 6.63], [0.96, 9.16, 3.46], [5.89, 3.27, 8.95], [9.71, 9.38, 2.67], [0.08, 3.46, 11.27], [6.33, 1.29, 7.66], [6.23, 10.43, 9.87], [2.53, 4.45, 0.28], [4.88, 11.07, 0.83], [10.67, 6.7, 6.82], [2.25, 3.94, 4.18], [9.69, 1.92, 10.14], [4.1, 6.53, 0.5], [1.58, 5.82, 7.93], [1.64, 10.89, 7.02], [6.38, 3.51, 6.7], [4.54, 8.67, 10.81]], "Si": [[4.86, 10.27, 10.74], [3.83, 3.8, 3.99], [4.58, 3.28, 9.84], [6.77, 7.47, 5.45], [6.03, 0.06, 1.98], [6.85, 0.45, 6.4], [1.35, 1.12, 1.42], [6.16, 2.87, 5.24], [3.21, 5.67, 10.75], [10.58, 5.48, 2.66], [10.69, 8.57, 3.58], [5.27, 9.87, 4.65], [10.33, 2.24, 0.29], [0.67, 3.6, 4.71], [9.74, 7.93, 6.4], [2.68, 0.89, 9.88], [5.53, 3.06, 1.57], [0.85, 6.02, 6.46], [8.18, 2.53, 9.85], [1.21, 3.99, 1.03], [8.31, 4.02, 1.11], [9.28, 10.53, 7.85]]}}, "density": {"method": "The volume that VASP's r²SCAN+rVV10 gave after the learned potential's quench.", "known_error": "It was 4% from the measured density (root mean square) in 45 oxide glasses and dense films.", "g_per_cm3": 2.38}, "thermal_conductivity": {"method": "Calculated by the harmonic theory of Allen and Feldman, in r²SCAN+rVV10 without spin, by our plane-wave PAW DFT code. That relaxed the cell's atoms again at its volume, to 0.003 eV/Å, and found its force constants by perturbation theory, at 500 eV and Γ. They were interpolated to 4×4×4 wavevectors, with the long-ranged forces of the Born charges. A mode's diffusivity sums its couplings to the others by the heat flux, and we gave that sum's delta function a Gaussian's standard deviation of 1.4 meV, which is four spacings of the lower half of the modes. The modes have Bose–Einstein statistics, and the structure is frozen at every temperature. Anharmonicity, the long free paths of sound waves, any electrons' heat and a film's interfaces are left out.", "known_error": "It usually reads low, and it failed its check on films. For about 55 bulk oxide glasses at room temperature, it gave a median 0.8 of the measured value, and 0.65 to 1.1 for eight in ten. About a quarter of those were measured as diffusivities, which we multiplied by our own heat capacities. For 19 oxide and nitride films the median was 0.8 too, but that range was 0.5 to 1.6, and it predicted the changes between one laboratory's films no better than assuming none. In–Zn and In–Ga–Zn oxides read 0.45 to 0.75, and no oxide of Hf or Zr could be checked. Other temperatures are nearly unchecked, and the cold values can be much lower still, as Si₃N₄'s was at 100 K.", "at_300_k_w_per_m_k": 0.723, "along_x_y_and_z_at_300_k_w_per_m_k": [0.717, 0.785, 0.669], "by_temperature_w_per_m_k": {"100 K": 0.379, "150 K": 0.511, "200 K": 0.604, "250 K": 0.671, "300 K": 0.723, "400 K": 0.797, "500 K": 0.846, "600 K": 0.878}}, "dielectric_response": {"method": "Perturbation theory in r²SCAN+rVV10 by our DFT code, on a shifted 2×2×2 mesh, with the ions' part from the harmonic modes at Γ. One soft mode can dominate that part in a cell.", "known_error": "These weren't themselves checked against measurements. In 356 oxide cells both constants were a median 2% above those of a method in VASP, whose static constant erred by about 25% against measured oxides. That one was 1.6 to 1.8 times too high for five of nine films with much La or Zr, and only 0.4 to 0.6 of the four highest measured constants, those of Nb₂O₅, SrTa₂O₆, LaLuO₃ and a bismuth borate.", "electronic_dielectric_constant": 2.23, "static_dielectric_constant": 5.81, "mean_born_charges_e": {"B": 2.15, "Ba": 2.52, "K": 1.18, "Na": 1.06, "O": -1.61, "Si": 3.15}}, "run_times": ["r²SCAN+rVV10 relaxation, perturbation theory with a field and Allen–Feldman sums in our DFT code (99 atoms): 534 s on 16 vCPUs (AMD EPYC)."]}